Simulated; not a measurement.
{"formula": "La6CoAs2", "space_group": "Pmc2_1", "property": "relaxed structure and formation energy", "method": {"name": "r²SCAN+rVV10", "program": "dft", "known_error": "On compounds with a large volume per atom in our tests, it missed measured formation enthalpies by 0.06 eV per atom and volumes by 1.7% on average. Its competing phases and elements may have used any of our builds. Put on one zero, their energies agreed within 0.13 meV per atom in nine of ten, but about one magnetic run in fifty ended in another state."}, "notes": ["A learned potential took the relaxation's first steps, and DFT finished it. No distortion of lower symmetry was looked for, except any that an order of spins or orbitals brings, so the crystal may be unstable against one.", "The hull is built from a list of measured and predicted phases of these elements, in the same method. Most of those were relaxed by a learned potential and then loosely by DFT, which in a few left the potential's cell as it was.", "In our tests the cohesive energies of 22 transition metals missed by 0.4 eV per atom on average, and a compound carries its elements' errors in proportion.", "The states at the Fermi level are averaged over about 0.1 eV.", "A label such as La1 counts that element's sites, in the structure's order.", "Our list of phases has no other structure of this formula, so none was compared.", "r²SCAN puts the magnetic metals Cr, Fe and Co too low in energy beside many of their compounds, so one that has been made can seem unstable, most of all where that element is among its competing phases. In our tests, the formation energies of CoSb, Co₂P, Zr₂Co, HfCo₂, FeGe, FeSi and Cr₃Si lay about 0.1 to 0.2 eV per atom above measured ones, but those of Pt's alloys with Cr or Fe (CrPt₃, FePt, FePt₃ and Fe₃Pt) lay about as far below.", "r²SCAN+rVV10 can give a metal moments that are too large, or that the real one lacks, and can choose the wrong order."], "caution": "Some of these results are doubtful; see the notes after them.", "structure": {"cell": {"a": 4.274, "b": 14.391, "c": 8.08}, "sites": [["La", "2a", 0, 0.0302, 0], ["La", "2a", 0, 0.2494, 0.3403], ["La", "2a", 0, 0.4674, 0.9827], ["La", "2b", 0.5, 0.1333, 0.6665], ["La", "2b", 0.5, 0.2502, 0.0028], ["La", "2b", 0.5, 0.3741, 0.6493], ["Co", "2a", 0, 0.2555, 0.7144], ["As", "2b", 0.5, 0.0837, 0.2808], ["As", "2b", 0.5, 0.4138, 0.265]], "relaxed_in": "r²SCAN+rVV10", "before_relaxation": {"source": "a calculated one from the Alexandria database", "space_group": "P-62m", "cell": {"a": 8.363, "c": 4.091}, "sites": [["La", "3f", 0.4249, 0, 0], ["La", "3g", 0.7594, 0, 0.5], ["Co", "1a", 0, 0, 0], ["As", "2d", "1/3", "2/3", 0.5]]}}, "values": {"formation_energy_eV_per_atom": -0.764, "energy_above_hull_meV_per_atom": 70, "cohesive_energy_eV_per_atom": 4.82, "band_gap_eV": 0.0, "states_at_fermi_level_per_eV_per_atom": 0.77, "unenhanced_sommerfeld_coefficient_mJ_per_K2_per_mol_of_atoms": 1.81, "density_g_per_cm3": 6.96, "volume_Å3_per_atom": 27.61, "magnetic_order": "antiferromagnetic", "kind_of_order_is_decided_in_this_method": true, "net_moment_μB_per_formula_unit": 0.0, "dimensions_of_bonding": 3, "is_polar": true, "nearest_neighbours_Å": {"La–Co": 2.79, "La–As": 3.16}, "neighbours": {"La1": "4 As (2 at 3.21 and 2 at 3.22 Å) and 6 La (2 at 3.45, 2 at 3.75 and 2 at 3.82 Å)", "La2": "1 Co at 3.02 Å, 4 As (2 at 3.24 and 2 at 3.25 Å) and 6 La (2 at 3.46, 2 at 3.74 and 2 at 3.78 Å)", "La3": "4 As (2 at 3.22 and 2 at 3.25 Å), 6 La (2 at 3.40, 2 at 3.69 and 2 at 3.79 Å) and 1 Co at 3.74 Å", "La4 and La6": "2 Co at 2.79 Å (100° apart), 8 La at 3.20 to 3.78 Å and 2 As at 3.16 to 3.26 Å", "La5": "2 Co at 3.16 Å, 2 As at 3.17 and 3.28 Å and 8 La at 3.20 to 3.82 Å", "Co": "8 La (7 at 2.79 to 3.16 and 1 at 3.74 Å)", "As1 and As2": "9 La at 3.16 to 3.28 Å"}, "lowest_mixture_of_other_formulas": [{"formula": "La4Co", "space_group": "I4_1/amd", "share_of_atoms": 0.556, "formation_energy_eV_per_atom": -0.035, "structure_is_from": "Alexandria"}, {"formula": "LaAs", "space_group": "Fm-3m", "share_of_atoms": 0.444, "formation_energy_eV_per_atom": -1.834, "structure_is_from": "the Materials Project"}], "energy_above_that_mixture_meV_per_atom": 70}, "notes_on_the_results": {"notes": ["The crystal's relaxation began in space group P-62m with 9 atoms in the primitive cell, and didn't keep that symmetry.", "Through their 4 As, La1 to La3 each share edges with 8 La, and corners with 16 La (La–As–La 70 to 139°). Through their 2 As, La4 to La6 each share edges with 2 La, and corners with 12 La (La–As–La 70 to 139°). That count leaves out Co.", "The formation energy is relative to double hcp La, ferromagnetic fcc Co (lower in r²SCAN+rVV10 than its usual form) and grey As.", "Against the structure on which the magnetic orders were first compared, the lowest one's relaxation strains the crystal by up to 1.5% and shifts atoms by up to 0.44 Å."]}, "run_times": {"relaxation_and_ground_state": ["The learned potential PET-OMat, first guess at the structure, which DFT may not use (9 atoms): 12 s on 4 vCPUs (AMD EPYC).", "r²SCAN+rVV10 single point, 4 runs (9 atoms): from 17 s (200 k-points, light settings) to 52 s (288 k-points, spin-polarised, light settings) on 4 vCPUs (AMD EPYC), summing to 2.5 min.", "r²SCAN+rVV10 single point, 11 runs (spin-polarised): from 16 s (18 atoms, 100 k-points, light settings) to 7.8 min (36 atoms, 144 k-points) on 16 vCPUs (AMD EPYC), summing to 21 min.", "r²SCAN+rVV10 relaxation, 4 runs (spin-polarised): from 53 s (9 atoms, 225 k-points, 9 steps) to 16 min (36 atoms, 144 k-points, 9 steps) on 16 vCPUs (AMD EPYC), summing to 31 min.", "r²SCAN+rVV10 single point with band energies (36 atoms, 144 k-points, bands at 66 k-points, spin-polarised): 12 min on 16 vCPUs (AMD EPYC).", "Together these used 17 vCPU-hours."]}}